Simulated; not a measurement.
{"formula": "VWRhPt", "space_group": "Pmmm", "property": "orbital make-up of the electronic states", "method": {"name": "r²SCAN, with Löwdin's projections of the states", "program": "our DFT code", "known_error": "In our tests on 61 crystals, our DFT code and VASP agreed within 0.05 eV on a centre and 1 point on a share nine times in ten, but another choice of orbitals often changes a share by 10 to 60% of itself, and typically moves a centre by 0.1 eV, or by 0.3 for an early metal's d and 0.7 for a metal's p."}, "notes": ["Our DFT code projects the states on free atoms' orbitals, made orthogonal by Löwdin's method, and our own script averages over energy, so counts and shares are approximate.", "A shell's centre is the mean energy of the middle 80% of its filled states, over all its element's atoms, and its marks are the means around their 10% and 90% points. Its count includes its share of the bonds, so a formally empty shell has one too.", "Energies are from the Fermi level, and states are counted down to −12 eV, or −17 for V 3d and W 5d. A shell may have gaps between its marks, so its centre is a mean and needn't be a level. Weight in a distant band can pull a mark far out, and the centre too.", "Densities of states are of both spins, and are converged to about 5%, except beside narrow peaks and in dips. Those at the Fermi level are averaged over about 0.1 eV, so beside a steep edge they take in its tail.", "The rest of the states lies in shells that aren't named, such as most elements' outer s, or in no orbital, as between the atoms. Most metals' empty p shells aren't projected on, so their neighbours' counts and shares take in part of that weight.", "These states are calculated without spin–orbit coupling, which would split Pt 5d and W 5d."], "values": {"filled_shells": {"V 3d": {"electrons_per_atom": 3.9, "centre_eV": -1.97, "lower_mark_eV": -5.3, "upper_mark_eV": -0.4}, "W 5d": {"electrons_per_atom": 4.9, "centre_eV": -2.98, "lower_mark_eV": -6.0, "upper_mark_eV": -0.6}, "Rh 4d": {"electrons_per_atom": 8.2, "centre_eV": -3.35, "lower_mark_eV": -5.8, "upper_mark_eV": -1.3}, "Pt 5d": {"electrons_per_atom": 8.7, "centre_eV": -4.56, "lower_mark_eV": -6.1, "upper_mark_eV": -1.9}}, "states_at_the_fermi_level_per_eV_per_atom": 0.5, "mean_states_per_eV_per_atom_in_ranges_from_the_fermi_level": {"−1.5 to 0 eV": 0.91, "−0.3 to 0 eV": 0.57, "0 to 0.3 eV": 0.48, "0 to 1.5 eV": 0.94}, "shares_at_the_fermi_level_percent": {"V 3d": 40, "W 5d": 28, "Rh 4d": 14, "Pt 5d": 9, "the rest": 9}, "states_at_the_fermi_level_per_eV_per_atom_of_its_element": {"V 3d": 0.8, "W 5d": 0.56, "Rh 4d": 0.28, "Pt 5d": 0.18}}, "structure": {"cell": {"a": 3.798, "b": 3.85, "c": 3.91}, "sites": [["V", "1a", 0, 0, 0], ["W", "1f", 0.5, 0.5, 0], ["Rh", "1g", 0, 0.5, 0.5], ["Pt", "1d", 0.5, 0, 0.5]], "relaxed_in": "r²SCAN", "starting_structure": "a calculated one from the Alexandria database"}, "ground_state": {"method": "r²SCAN", "program": "our DFT code", "energy_above_hull_meV_per_atom": 66, "magnetic_order": "none"}, "notes_on_the_results": {"notes": ["Within 1.5 eV of the Fermi level the density of states, per eV and atom and averaged over about 0.1 eV, is highest (1.29) at +1.35 eV. Within 1.5 eV of the Fermi level it is lowest (0.48) at +0.10 eV."]}, "run_times": {"this_property": ["Our DFT code, r²SCAN single point with density of states (4 atoms, 9×9×9 k-mesh, 17×17×17 k-mesh for the density of states): 28 s on 4 vCPUs (AMD EPYC)."]}}